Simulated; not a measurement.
{"formula": "Na2Tl2B10O17", "space_group": "C2/c", "property": "effective masses", "method": {"name": "r²SCAN without spin–orbit coupling or phonons, as the bare bands' conductivity masses, averaged over each edge's carriers at 300 K", "program": "The DFT code and BoltzTraP2 26.3.1"}, "notes": ["A carrier's mass is the harmonic mean over directions.", "The distance to the next band is the least at one k-point, among the states within 0.1 eV of the edge.", "Spin–orbit coupling on its heavy atoms can change the masses markedly.", "Coordinates of k are in the reciprocal axes of the conventional cell.", "The remaining notes are on the crystal's structure and ground state.", "The gap in r²SCAN is typically 20 to 30% too narrow, by our tests.", "With spin–orbit coupling a gap in r²SCAN is usually too narrow, so it needn't be nearer the real one than the gap without."], "caution": "Some of these results are doubtful; see the notes after them.", "structure": {"cell": {"a": 21.852, "b": 6.469, "c": 10.936, "beta": 105.78}, "sites": [["Na", "8f", 0.2335, 0.0451, 0.1851], ["Tl", "8f", 0.0711, 0.1885, 0.0779], ["B", "8f", 0.0553, 0.3146, 0.7365], ["B", "8f", 0.1443, 0.3308, 0.6389], ["B", "8f", 0.1547, 0.1322, 0.8449], ["B", "8f", 0.1648, 0.2313, 0.4315], ["B", "8f", 0.1832, 0.4175, 0.0044], ["O", "4e", 0, 0.5991, 0.25], ["O", "8f", 0.0795, 0.3866, 0.6427], ["O", "8f", 0.0851, 0.1656, 0.8198], ["O", "8f", 0.1404, 0.1891, 0.5302], ["O", "8f", 0.1688, 0.0906, 0.3421], ["O", "8f", 0.1753, 0.4709, 0.1197], ["O", "8f", 0.1808, 0.2314, 0.7526], ["O", "8f", 0.1834, 0.213, 0.9758], ["O", "8f", 0.1872, 0.43, 0.4177]], "relaxed_in": "r²SCAN", "starting_structure": "a measured one from the Crystallography Open Database"}, "values": {"electron_mass_mₑ": 3.2, "electron_masses_by_direction_mₑ": {"along b": 1.8, "at 2° from c": 3.3, "at 2° from the normal to the bc plane": 17}, "electron_density_of_states_mass_mₑ": 6.4, "effective_density_of_conduction_states_at_300_K_per_cm3": 4.1e+20, "conduction_bottom_at": "zone-boundary point k = (1, 0, 0)", "distance_to_the_next_conduction_band_eV": 0.0, "hole_mass_mₑ": 5.3, "hole_masses_by_direction_mₑ": {"at 2° from c": 2.8, "along b": 7.3, "at 2° from the normal to the bc plane": 13}, "hole_density_of_states_mass_mₑ": 5.1, "effective_density_of_valence_states_at_300_K_per_cm3": 2.9e+20, "valence_top_at": "zone-boundary point k = (1, 0, 0)", "distance_to_the_next_valence_band_eV": 0.02}, "ground_state": {"method": "r²SCAN", "program": "dft", "energy_above_hull_meV_per_atom": 0, "magnetic_order": "none"}, "notes_on_the_results": {"notes": ["HSE06 puts the conduction bottom near k = (0.26, 0.5, −0.26), so the electrons' masses may differ from these.", "HSE06 puts the valence top at Γ, so the holes' masses may differ from these.", "The remaining notes are on the crystal's structure and ground state.", "The ground state's band edges weren't searched for again with spin–orbit coupling, so its gap with that may be too wide."], "on_the_method": {"known_error": "We have no test on bands as narrow as its electrons' and holes', whose masses depend strongly on the functional, and whose real carriers often hop as small polarons."}}, "run_times": {"this_property": ["r²SCAN single point with band energies, 6 runs (62 atoms, 16 k-points): from 9 s (bands at 1 k-point) to 1.8 min (bands at 320 k-points) on 16 vCPUs (AMD EPYC), summing to 7.2 min.", "BoltzTraP2, band interpolation and Boltzmann transport (62 atoms, 12 bands, 443 irreducible k-points): 3 s on 4 vCPUs (Intel Xeon).", "Together these used 1.9 vCPU-hours."]}}